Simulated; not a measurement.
{"formula": "RaSeS2", "space_group": "P-42_1m", "property": "electric field gradients and quadrupole couplings", "method": {"name": "r²SCAN+rVV10", "program": "dft", "known_error": "In our tests on 74 crystals, 83 quadrupole couplings of various elements lay typically 10% from the measured ones, and within 25% four times in five, though small ones can be far off."}, "notes": ["The gradients are for atoms at rest. Vzz is the tensor's principal value of largest size. A coupling is the size of eQVzz/h, for the isotope's tabulated quadrupole moment Q (Stone, IAEA, INDC(NDS)-0833, 2021).", "We haven't compared a gradient at Ra with measurement, so the known error doesn't cover it.", "The values leave out spin–orbit coupling.", "The remaining notes are on the crystal's structure and ground state.", "Nearly all the compounds of Ra from which the hull is built are copies of like elements' compounds, so a missing competing phase is likelier than usual.", "The gap in r²SCAN+rVV10 is typically 20 to 30% too narrow, by our tests."], "structure": {"cell": {"a": 7.181, "c": 4.197}, "sites": [["Ra", "2a", 0, 0, 0], ["Se", "2c", 0, 0.5, 0.1887], ["S", "4e", 0.1822, 0.6822, 0.4856]], "relaxed_in": "r²SCAN+rVV10", "starting_structure": "a guess, made by putting other elements into another crystal's structure, with its cell estimated from like compounds, by learned potentials and a fit to DFT's volumes"}, "values": {"sites": {"Ra": {"Vzz_1e21_V_per_m2": -2.31, "asymmetry": 0.0}, "Se": {"Vzz_1e21_V_per_m2": -59.8, "asymmetry": 0.41}, "S": {"Vzz_1e21_V_per_m2": 24.4, "asymmetry": 0.16, "Vzz_axis": "towards a neighbouring Se", "isotope": "33S", "quadrupole_coupling_size_MHz": 41.0, "highest_NQR_line_MHz": 20.6}}}, "ground_state": {"method": "r²SCAN+rVV10", "program": "dft", "energy_above_hull_meV_per_atom": 0, "magnetic_order": "none"}, "notes_on_the_results": {"notes": ["By Löwdin's projections, S's p orbital along the axis of Vzz holds 1.09 electrons, and the two across it 1.71 each on average. These counts move charge from anions to cations, so they compare only between sites with like neighbours, and to about 0.03 electron. In our tests such counts followed large changes of a gradient, but not always those of about 10%."]}, "run_times": {"this_property": ["r²SCAN+rVV10 single point with electric field gradients (8 atoms, 180 k-points): 43 s on 4 vCPUs (Intel Xeon).", "r²SCAN+rVV10 single point (8 atoms, 180 k-points): 58 s on 4 vCPUs (Intel Xeon).", "Together these used 6.7 vCPU-minutes."]}}